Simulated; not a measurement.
{"formula": "Sr4CaH10", "space_group": "R-3m", "property": "orbital make-up of the electronic states", "method": {"name": "r²SCAN, with Löwdin's projections of the states", "program": "our DFT code", "known_error": "In our tests on 61 crystals, our DFT code and VASP agreed within 0.05 eV on a centre and 1 point on a share nine times in ten, but another choice of orbitals often changes a share by 10 to 60% of itself, and typically moves a centre by 0.1 eV, or by 0.3 for an early metal's d and 0.7 for a metal's p."}, "notes": ["Our DFT code projects the states on free atoms' orbitals, made orthogonal by Löwdin's method, and our own script averages over energy, so counts and shares are approximate.", "A shell's centre is the mean energy of the middle 80% of its filled states, over all its element's atoms, and its marks are the means around their 10% and 90% points. Its count includes its share of the bonds, so a formally empty shell has one too.", "Energies are from the valence-band top, and states are counted down to −12 eV. A shell may have gaps between its marks, so its centre is a mean and needn't be a level. Weight in a distant band can pull a mark far out, and the centre too.", "The shares of the highest filled and the lowest empty state are means over any states that are degenerate with them. Those within 0.3 eV can differ, since a flatter band nearby can outweigh that state.", "The rest of the states lies in shells that aren't named, such as most elements' outer s, or in no orbital, as between the atoms. Most metals' empty p shells aren't projected on, so their neighbours' counts and shares take in part of that weight.", "The empty d shells of Sr and Ca are projected on for the shares, and not for the counts.", "The d shells of Sr and Ca are wide enough to take in part of the neighbours' states, so their weight in the filled states can be too high."], "values": {"filled_shells": {"H 1s": {"electrons_per_atom": 1.7, "centre_eV": -2.56, "lower_mark_eV": -3.7, "upper_mark_eV": -1.7}}, "shares_within_0.3_eV_of_the_valence_band_top_percent": {"H 1s": 89, "Sr 4d": 8, "Ca 3d": 2, "the rest": 1}, "shares_within_0.3_eV_of_the_conduction_band_bottom_percent": {"Sr 4d": 81, "Ca 3d": 9, "H 1s": 1, "the rest": 9}, "shares_of_the_highest_filled_state_percent": {"H 1s": 97, "Sr 4d": 2, "the rest": 1}, "shares_of_the_lowest_empty_state_percent": {"Sr 4d": 80, "Ca 3d": 10, "the rest": 10}}, "structure": {"cell": {"a": 4.087, "c": 49.899}, "sites": [["Sr", "6c", 0, 0, 0.2008], ["Sr", "6c", 0, 0, 0.3975], ["Ca", "3a", 0, 0, 0], ["H", "6c", 0, 0, 0.0468], ["H", "6c", 0, 0, 0.1499], ["H", "6c", 0, 0, 0.2518], ["H", "6c", 0, 0, 0.3473], ["H", "6c", 0, 0, 0.4485]], "relaxed_in": "r²SCAN", "starting_structure": "a calculated one from the Alexandria database"}, "ground_state": {"method": "r²SCAN", "program": "our DFT code", "energy_above_hull_meV_per_atom": 36, "magnetic_order": "none"}, "notes_on_the_results": {"notes": ["The remaining notes are on the crystal's structure and ground state.", "At its size, the gap in r²SCAN is typically 20 to 40% too narrow, by our tests, and can be under half the real one."]}, "run_times": {"this_property": ["Our DFT code, r²SCAN single point with density of states, 2 runs (15 atoms, 7×7×7 k-mesh, 16×16×16 k-mesh for the density of states): 26 to 64 s each on 16 vCPUs.", "Of these, the runs added for the analysis of the shells (methods run: r²SCAN) used 6.9 vCPU-minutes.", "Of these, the runs added for the analysis of the band edges (methods run: r²SCAN) used 17 vCPU-minutes.", "A calculation may also rest on runs that weren't added for it."]}}